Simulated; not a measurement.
{"formula": "Tl4Cd3F10", "space_group": "I4/mmm", "property": "effective masses", "method": {"name": "r²SCAN without spin–orbit coupling or phonons, as the bare bands' conductivity masses, averaged over each edge's carriers at 300 K", "program": "The DFT code and BoltzTraP2 26.3.1", "known_error": "Without spin–orbit coupling, masses in compounds of Tl, Pb, Bi, Po or At can be far off, and in our tests on two lead chalcogenides were about four times the measured ones or more."}, "notes": ["A carrier's mass is the harmonic mean over directions.", "The distance to the next band is the least at one k-point, among the states within 0.1 eV of the edge.", "Spin–orbit coupling on its heavy atoms can change the masses markedly.", "Coordinates of k are in the reciprocal axes of the conventional cell.", "The remaining notes are on the crystal's structure and ground state.", "Without spin–orbit coupling, the gap in r²SCAN of a halide of Tl or Pb is typically about 10% too narrow.", "With spin–orbit coupling a gap in r²SCAN is usually too narrow, so it needn't be nearer the real one than the gap without."], "values": {"electron_mass_mₑ": 0.82, "electron_masses_by_direction_mₑ": {"in the ab plane": 0.6, "along c": 3.1}, "electron_density_of_states_mass_mₑ": 2.0, "effective_density_of_conduction_states_at_300_K_per_cm3": 6.9e+19, "conduction_bottom_at": "near k = (0.48, 0, 0.87)", "distance_to_the_next_conduction_band_eV": 0.06, "hole_mass_mₑ": 2.8, "hole_masses_by_direction_mₑ": {"in the ab plane": 2.0, "along c": 13}, "hole_density_of_states_mass_mₑ": 5.6, "effective_density_of_valence_states_at_300_K_per_cm3": 3.3e+20, "valence_top_at": "near k = (0.48, 0, 0.87)", "distance_to_the_next_valence_band_eV": 0.0}, "structure": {"cell": {"a": 4.41, "c": 31.188}, "sites": [["Tl", "4e", 0, 0, 0.2957], ["Tl", "4e", 0, 0, 0.4304], ["Cd", "2a", 0, 0, 0], ["Cd", "4e", 0, 0, 0.1418], ["F", "4c", 0, 0.5, 0], ["F", "4e", 0, 0, 0.0707], ["F", "4e", 0, 0, 0.2126], ["F", "8g", 0, 0.5, 0.1395]], "relaxed_in": "r²SCAN", "starting_structure": "a calculated one from the Alexandria database"}, "ground_state": {"method": "r²SCAN", "program": "dft", "energy_above_hull_meV_per_atom": 15, "magnetic_order": "none"}, "run_times": {"this_property": ["r²SCAN single point with band energies, 3 runs (17 atoms, 25 k-points): from 9 s (bands at 6 k-points) to 17 s (bands at 30 k-points) on 4 vCPUs (Intel Xeon), summing to 35 s.", "r²SCAN single point with band energies, 4 runs (17 atoms, 25 k-points): from 9 s (bands at 132 k-points) to 21 s (bands at 320 k-points) on 16 vCPUs, summing to 54 s.", "BoltzTraP2, band interpolation and Boltzmann transport (17 atoms, 7 bands, 305 irreducible k-points): 10 s on 4 vCPUs (AMD EPYC).", "Together these used 17 vCPU-minutes."]}}